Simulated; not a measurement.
{"formula": "CuGaSe2", "space_group": "I-42d", "property": "core-level shift in X-ray photoemission", "of": {"line": "Ga 2p", "reference": "gallium, in space group 64"}, "method": {"name": "r²SCAN without spin–orbit coupling, with a core electron taken out of one atom in a supercell of 64 atoms, and the valence electrons relaxed (ΔSCF). Our own script subtracts the reference crystal's result", "program": "VASP 6.6.1, with our DFT code and pydefect 0.10.1 for a charged supercell's images", "known_error": "In our tests on 31 lines of mostly covalent crystals with a gap and no oxygen or halogen, it missed the measured shifts by 0.3 eV on average, usually too high, and by about 0.9 in diamond, AlN and ZnS, while in ionic oxides most shifts were about 1 eV too high."}, "notes": ["The hole leaves the supercell charged. The screening part includes a correction of +0.19 eV for its periodic images, with the electrons' permittivity of 9.5 to 9.6 that our DFT code gives in r²SCAN.", "Counted from the valence band's top, as the known error's measurements of such crystals are too, a shift tells as much of that top as of the atom's charge. Counted from the Fermi level, as most spectra are, the line would lie higher by up to that top's real distance from the conduction band. The top is r²SCAN's, whose error differs between kinds of state, so a small shift between two crystals with unlike tops may be the functional's.", "A positive shift is a higher binding energy than the reference's. The initial-state part is from the level's depth in the ground state, and the screening part is positive where the hole is screened less well than in the reference. Satellites, vibrations and surfaces are left out.", "The level's depth is from the crystal's own cell, and the screening part from two runs of the supercell with the same settings, with the hole and without. There the hole's atom is a species of its own, and the others may have softer PAW files.", "The reference was calculated at its measured structure.", "The remaining notes are on the crystal's structure and ground state.", "r²SCAN puts Cu's and Ag's filled d levels too high, so such a compound's gap is typically 0.6 to 1.1 eV too narrow, and can close."], "values": {"binding_energy_from_the_valence_band_top_eV": 1117.5, "binding_energy_shift_eV": 1.1, "initial_state_part_eV": 0.39, "screening_part_eV": 0.7, "counted_from": "the valence band's top", "reference_counted_from": "the Fermi level"}, "structure": {"cell": {"a": 5.608, "c": 11.099}, "sites": [["Cu", "4a", 0, 0, 0], ["Ga", "4b", 0, 0, 0.5], ["Se", "8d", 0.2464, 0.25, 0.125]], "relaxed_in": "r²SCAN", "starting_structure": "a measured one from the Crystallography Open Database"}, "ground_state": {"method": "r²SCAN", "program": "our DFT code", "energy_above_hull_meV_per_atom": 0, "magnetic_order": "none"}, "run_times": {"this_property": ["Our DFT code, r²SCAN DFPT permittivity and Born charges with their ground state (8 atoms, 200 k-points, further k-points of its own for the field's response): 32 s on 16 vCPUs (AMD EPYC).", "pydefect, image-charge correction: 2 s on 4 vCPUs (AMD EPYC).", "Its runs, timed or not, include those on its reference."]}}